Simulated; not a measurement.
{"formula": "Y3MoB7", "space_group": "Cmcm", "property": "Bader charges", "method": {"name": "r²SCAN, with Bader's analysis of the density", "program": "our DFT code", "known_error": "In our tests on over 100 crystals, our DFT code's and VASP's mean charges of an element differed by 0.01 e in the median, and by about 0.3 e at most, in perchlorates, where our DFT code's match a calculation with all the electrons."}, "notes": ["Sites are numbered by element in the order of the structure's list, and are given only where an element's atoms differ by 0.05 e or more.", "A Bader charge is not an oxidation state: in a salt it's usually smaller, and in an alloy it also counts how the atoms share the space.", "Our own script averages the atoms' charges, and gives any maximum of the density on a bond between two like atoms of a non-metal or metalloid to those atoms.", "Electrons between the atoms, as in an electride, count as an atom's unless the density has a maximum there."], "values": {"mean_charges_e": {"Y": 1.65, "Mo": 0.77, "B": -0.82}, "charges_of_unlike_sites_e": {"B1": -1.13, "B2": -0.88, "B3": -0.73, "B4": -0.69}, "mean_basin_volumes_Å3": {"Y": 13.8, "Mo": 13.4, "B": 11.0}}, "structure": {"cell": {"a": 3.479, "b": 15.997, "c": 9.476}, "sites": [["Y", "4c", 0, 0.243, 0.25], ["Y", "8f", 0, 0.1064, 0.5601], ["Mo", "4c", 0, 0.0535, 0.25], ["B", "4c", 0, 0.4566, 0.25], ["B", "8f", 0, 0.2726, 0.5337], ["B", "8f", 0, 0.3657, 0.6476], ["B", "8f", 0, 0.4803, 0.5925]], "relaxed_in": "r²SCAN", "starting_structure": "a calculated one from the Alexandria database"}, "ground_state": {"method": "r²SCAN", "program": "our DFT code", "energy_above_hull_meV_per_atom": 0, "magnetic_order": "none"}, "run_times": {"this_property": ["Our DFT code, r²SCAN single point with Bader charges (22 atoms, 432 k-points): 10 s on 16 vCPUs (AMD EPYC)."]}}